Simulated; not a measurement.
{"series": "elimination from an adsorbed fragment, as the site's atoms change (reaction: SiH₃* → SiH* + H₂(g); crystal: Si; face: (001)-2×1; cover of the other sites: H; site: the two atoms of one dimer)", "what_changes": "the site's atoms", "about": "These values are gathered from the members' own records, and the series may have further members that aren't given here. A pair of members is compared in the methods that have both. The methods disagree on it if two put it in opposite orders, each by more than any stated margin, and it's otherwise too close to tell if one is within that margin. Signs are counted likewise. A percentage is null where the mean size is within the margin. Agreement between methods doesn't show that they're right.", "quantities": [{"quantity": "the barrier from the lowest earlier minimum on the surface to the saddle, in eV", "methods_and_checks": ["Plane-wave PAW DFT on slabs in the DFT code, with no zero-point terms. A learned potential proposed the structures, r²SCAN+rVV10 converged them, and any other method is a single point on those. This sort of step hasn't been checked against measurements. Where 17 of our saddles' energies from the gas were set against experiments, mostly for small molecules on silicon and metals, r²SCAN+rVV10 was off by 0.38 eV on average (70% of their mean size), and too low in 16. On the same structures the error was 0.30 eV (55%) in rev-vdW-DF2, 0.28 eV (51%) in RPBE. RPBE has no dispersion term, so can put a state that dispersion binds, as it does a large adsorbed molecule, far too high. The methods' agreement is therefore also counted without it. A value “on a cluster” is a hybrid's on the slab, corrected to the named method on a cluster that is cut from it, and so isn't independent of that hybrid's."], "members": [{"member": "at the two atoms of one dimer (Ge–SiH₃ and Ge–H)", "note": "Its own record lists a doubt.", "r²SCAN+rVV10": 2.15, "CCSD(T) on a cluster": 2.33, "HSE06-D3(BJ)": 2.19, "rev-vdW-DF2": 2.04, "RPBE": 2.12, "ωB97M-V": 2.28}, {"member": "at the two atoms of one dimer (Si–SiH₃ and Si–H)", "r²SCAN+rVV10": 2.15, "CCSD(T) on a cluster": 2.29, "HSE06-D3(BJ)": 2.16, "rev-vdW-DF2": 2.02, "RPBE": 2.1, "ωB97M-V": 2.22}], "agreement": {"margin": 0.03, "all methods but CCSD(T) on a cluster and RPBE": {"on_each_member's_sign": {"agree": 2, "disagree": 0}, "on_each_pair's_order": {"agree": 0, "disagree": 0, "too_close_to_tell": 1}}, "all methods": {"on_each_member's_sign": {"agree": 2, "disagree": 0}, "on_each_pair's_order": {"agree": 0, "disagree": 0, "too_close_to_tell": 1}}, "HSE06-D3(BJ) against r²SCAN+rVV10": {"on_each_member's_sign": {"agree": 2, "disagree": 0}, "on_each_pair's_order": {"agree": 0, "disagree": 0, "too_close_to_tell": 1}, "mean_difference": 0.025, "mean_absolute_difference_as_percent_of_the_mean_size": 1.2, "mean_absolute_difference_in_changes_between_members_as_percent_of_their_mean_size": null}, "rev-vdW-DF2 against r²SCAN+rVV10": {"on_each_member's_sign": {"agree": 2, "disagree": 0}, "on_each_pair's_order": {"agree": 0, "disagree": 0, "too_close_to_tell": 1}, "mean_difference": -0.12, "mean_absolute_difference_as_percent_of_the_mean_size": 5.6, "mean_absolute_difference_in_changes_between_members_as_percent_of_their_mean_size": null}, "ωB97M-V against r²SCAN+rVV10": {"on_each_member's_sign": {"agree": 2, "disagree": 0}, "on_each_pair's_order": {"agree": 0, "disagree": 0, "too_close_to_tell": 1}, "mean_difference": 0.1, "mean_absolute_difference_as_percent_of_the_mean_size": 4.7, "mean_absolute_difference_in_changes_between_members_as_percent_of_their_mean_size": null}, "CCSD(T) on a cluster against r²SCAN+rVV10": {"on_each_member's_sign": {"agree": 2, "disagree": 0}, "on_each_pair's_order": {"agree": 0, "disagree": 0, "too_close_to_tell": 1}, "mean_difference": 0.16, "mean_absolute_difference_as_percent_of_the_mean_size": 7.4, "mean_absolute_difference_in_changes_between_members_as_percent_of_their_mean_size": null}, "RPBE against r²SCAN+rVV10": {"on_each_member's_sign": {"agree": 2, "disagree": 0}, "on_each_pair's_order": {"agree": 0, "disagree": 0, "too_close_to_tell": 1}, "mean_difference": -0.04, "mean_absolute_difference_as_percent_of_the_mean_size": 1.9, "mean_absolute_difference_in_changes_between_members_as_percent_of_their_mean_size": null}}}, {"quantity": "the largest rise on the whole way from the reactants to the products, any desorption included, in eV", "methods_and_checks": ["Plane-wave PAW DFT on slabs in the DFT code, with no zero-point terms. A learned potential proposed the structures, r²SCAN+rVV10 converged them, and any other method is a single point on those. This sort of step hasn't been checked against measurements. Where 17 of our saddles' energies from the gas were set against experiments, mostly for small molecules on silicon and metals, r²SCAN+rVV10 was off by 0.38 eV on average (70% of their mean size), and too low in 16. On the same structures the error was 0.30 eV (55%) in rev-vdW-DF2, 0.28 eV (51%) in RPBE. RPBE has no dispersion term, so can put a state that dispersion binds, as it does a large adsorbed molecule, far too high. The methods' agreement is therefore also counted without it. A value “on a cluster” is a hybrid's on the slab, corrected to the named method on a cluster that is cut from it, and so isn't independent of that hybrid's."], "members": [{"member": "at the two atoms of one dimer (Ge–SiH₃ and Ge–H)", "note": "Its own record lists a doubt.", "r²SCAN+rVV10": 2.15, "CCSD(T) on a cluster": 2.33, "HSE06-D3(BJ)": 2.19, "rev-vdW-DF2": 2.04, "RPBE": 2.12, "ωB97M-V": 2.28}, {"member": "at the two atoms of one dimer (Si–SiH₃ and Si–H)", "r²SCAN+rVV10": 2.15, "CCSD(T) on a cluster": 2.29, "HSE06-D3(BJ)": 2.16, "rev-vdW-DF2": 2.02, "RPBE": 2.1, "ωB97M-V": 2.22}], "agreement": {"margin": 0.03, "all methods but CCSD(T) on a cluster and RPBE": {"on_each_member's_sign": {"agree": 2, "disagree": 0}, "on_each_pair's_order": {"agree": 0, "disagree": 0, "too_close_to_tell": 1}}, "all methods": {"on_each_member's_sign": {"agree": 2, "disagree": 0}, "on_each_pair's_order": {"agree": 0, "disagree": 0, "too_close_to_tell": 1}}, "HSE06-D3(BJ) against r²SCAN+rVV10": {"on_each_member's_sign": {"agree": 2, "disagree": 0}, "on_each_pair's_order": {"agree": 0, "disagree": 0, "too_close_to_tell": 1}, "mean_difference": 0.025, "mean_absolute_difference_as_percent_of_the_mean_size": 1.2, "mean_absolute_difference_in_changes_between_members_as_percent_of_their_mean_size": null}, "rev-vdW-DF2 against r²SCAN+rVV10": {"on_each_member's_sign": {"agree": 2, "disagree": 0}, "on_each_pair's_order": {"agree": 0, "disagree": 0, "too_close_to_tell": 1}, "mean_difference": -0.12, "mean_absolute_difference_as_percent_of_the_mean_size": 5.6, "mean_absolute_difference_in_changes_between_members_as_percent_of_their_mean_size": null}, "ωB97M-V against r²SCAN+rVV10": {"on_each_member's_sign": {"agree": 2, "disagree": 0}, "on_each_pair's_order": {"agree": 0, "disagree": 0, "too_close_to_tell": 1}, "mean_difference": 0.1, "mean_absolute_difference_as_percent_of_the_mean_size": 4.7, "mean_absolute_difference_in_changes_between_members_as_percent_of_their_mean_size": null}, "CCSD(T) on a cluster against r²SCAN+rVV10": {"on_each_member's_sign": {"agree": 2, "disagree": 0}, "on_each_pair's_order": {"agree": 0, "disagree": 0, "too_close_to_tell": 1}, "mean_difference": 0.16, "mean_absolute_difference_as_percent_of_the_mean_size": 7.4, "mean_absolute_difference_in_changes_between_members_as_percent_of_their_mean_size": null}, "RPBE against r²SCAN+rVV10": {"on_each_member's_sign": {"agree": 2, "disagree": 0}, "on_each_pair's_order": {"agree": 0, "disagree": 0, "too_close_to_tell": 1}, "mean_difference": -0.04, "mean_absolute_difference_as_percent_of_the_mean_size": 1.9, "mean_absolute_difference_in_changes_between_members_as_percent_of_their_mean_size": null}}}, {"quantity": "the reaction energy, in eV", "methods_and_checks": ["Plane-wave PAW DFT on slabs in the DFT code, with no zero-point terms. A learned potential proposed the structures, r²SCAN+rVV10 converged them, and any other method is a single point on those. This sort of step hasn't been checked against measurements. Where 17 of our saddles' energies from the gas were set against experiments, mostly for small molecules on silicon and metals, r²SCAN+rVV10 was off by 0.38 eV on average (70% of their mean size), and too low in 16. On the same structures the error was 0.30 eV (55%) in rev-vdW-DF2, 0.28 eV (51%) in RPBE. RPBE has no dispersion term, so can put a state that dispersion binds, as it does a large adsorbed molecule, far too high. The methods' agreement is therefore also counted without it. A value “on a cluster” is a hybrid's on the slab, corrected to the named method on a cluster that is cut from it, and so isn't independent of that hybrid's."], "members": [{"member": "at the two atoms of one dimer (Ge–SiH₃ and Ge–H)", "note": "Its own record lists a doubt.", "r²SCAN+rVV10": 1.99, "CCSD(T) on a cluster": 2.06, "HSE06-D3(BJ)": 1.97, "rev-vdW-DF2": 1.75, "RPBE": 1.78, "ωB97M-V": 2.14}, {"member": "at the two atoms of one dimer (Si–SiH₃ and Si–H)", "r²SCAN+rVV10": 2.08, "CCSD(T) on a cluster": 2.18, "HSE06-D3(BJ)": 2.08, "rev-vdW-DF2": 1.89, "RPBE": 1.84, "ωB97M-V": 2.12}], "agreement": {"margin": 0.03, "all methods but CCSD(T) on a cluster and RPBE": {"on_each_member's_sign": {"agree": 2, "disagree": 0}, "on_each_pair's_order": {"agree": 0, "disagree": 0, "too_close_to_tell": 1}}, "all methods": {"on_each_member's_sign": {"agree": 2, "disagree": 0}, "on_each_pair's_order": {"agree": 0, "disagree": 0, "too_close_to_tell": 1}}, "HSE06-D3(BJ) against r²SCAN+rVV10": {"on_each_member's_sign": {"agree": 2, "disagree": 0}, "on_each_pair's_order": {"agree": 1, "disagree": 0}, "mean_difference": -0.01, "mean_absolute_difference_as_percent_of_the_mean_size": 0.5, "mean_absolute_difference_in_changes_between_members_as_percent_of_their_mean_size": 22.2}, "rev-vdW-DF2 against r²SCAN+rVV10": {"on_each_member's_sign": {"agree": 2, "disagree": 0}, "on_each_pair's_order": {"agree": 1, "disagree": 0}, "mean_difference": -0.215, "mean_absolute_difference_as_percent_of_the_mean_size": 10.6, "mean_absolute_difference_in_changes_between_members_as_percent_of_their_mean_size": 55.6}, "ωB97M-V against r²SCAN+rVV10": {"on_each_member's_sign": {"agree": 2, "disagree": 0}, "on_each_pair's_order": {"agree": 0, "disagree": 0, "too_close_to_tell": 1}, "mean_difference": 0.095, "mean_absolute_difference_as_percent_of_the_mean_size": 4.7, "mean_absolute_difference_in_changes_between_members_as_percent_of_their_mean_size": 122.2}, "CCSD(T) on a cluster against r²SCAN+rVV10": {"on_each_member's_sign": {"agree": 2, "disagree": 0}, "on_each_pair's_order": {"agree": 1, "disagree": 0}, "mean_difference": 0.085, "mean_absolute_difference_as_percent_of_the_mean_size": 4.2, "mean_absolute_difference_in_changes_between_members_as_percent_of_their_mean_size": 33.3}, "RPBE against r²SCAN+rVV10": {"on_each_member's_sign": {"agree": 2, "disagree": 0}, "on_each_pair's_order": {"agree": 1, "disagree": 0}, "mean_difference": -0.225, "mean_absolute_difference_as_percent_of_the_mean_size": 11.1, "mean_absolute_difference_in_changes_between_members_as_percent_of_their_mean_size": 33.3}}}]}